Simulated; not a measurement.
{"formula": "Ti6RhAl2", "space_group": "P-62m", "property": "magnetic moments under pressure", "method": {"name": "r²SCAN, from cells of slightly less and more volume with the shape and atoms relaxed, at 0 K", "program": "dft", "known_error": "In our tests of r²SCAN on three strongly magnetic metals, the net moment's fall with pressure was within 12% of the measured one in two of them, but three times too small in YFe₂, and in 29 crystals whose d ln m/d ln V was 1 or more, another meta-GGA found no magnetic order in half, and typically differed by a factor of two in the rest."}, "caution": "The crystal's structure or ground state is in some doubt; see the notes after the results.", "values": {"log_moment_slope_with_log_volume": 4.55, "hydrostatic_bulk_modulus_GPa": 121}, "structure": {"cell": {"a": 7.539, "c": 3.047}, "sites": [["Ti", "3f", 0.3955, 0, 0], ["Ti", "3g", 0.7321, 0, 0.5], ["Rh", "1a", 0, 0, 0], ["Al", "2d", "1/3", "2/3", 0.5]], "relaxed_in": "r²SCAN", "starting_structure": "a calculated one from the Alexandria database"}, "ground_state": {"method": "r²SCAN", "program": "dft", "energy_above_hull_meV_per_atom": 67, "magnetic_order": "antiferromagnetic"}, "notes_on_the_results": {"notes": ["With 2% less and more volume (steps of 0.02 in ln V), and the shape and atoms relaxed, in the same magnetic order, the pressure changes by +2.50 and −2.32 GPa, which is a bulk modulus of 121 GPa. Each 1% of volume changes a by 0.30% and c by 0.41%.", "The integral of the spin density's size, which is 0.40 μB per atom, changes by −9.68% when squeezed and by +8.53% when stretched, so d ln m/d ln V is 4.55.", "The remaining notes are on the crystal's structure and ground state.", "Only some starts reach its moments, and DFT often gives such a metal moments that the real one lacks, so this one's may not be real.", "In its magnetic order, a distortion shifts atoms by up to 0.01 Å, which is averaged out in the structure that is given."]}, "run_times": {"this_property": ["r²SCAN relaxation in a fixed cell, 8 runs (18 atoms, 300 k-points, spin-polarised): from 46 s (2 steps) to 4.2 min (4 steps) on 16 vCPUs, summing to 19 min."]}}